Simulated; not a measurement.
{"step": "CH3C(CH)OH* → CH3C(CH)O* + H*", "face": "NiSi₂(111)", "about": "Part of a network of reactions for the thermal atomic layer deposition of NiSi2 on itself. The slab was cut from the crystal at rev-vdW-DF2's lattice (a = 5.437 Å), and is 10.9 Å thick, with its lowest 50% of atoms held and Si outermost. In rev-vdW-DF2 it had the lowest surface energy of 18 endings of 9 low-index faces that aren't polar, each in its smallest cell, at chemical potentials midway between those of the film's equilibria with its two neighbouring solids. In rev-vdW-DF2's tests of this slab with Cl, CO and an adatom, a finer k-mesh than the energies' moved an energy of adsorption by up to 0.02 eV (2.5%), a wider cell (where the site was the same) by 0.009 eV (1.1%), and more held layers by 0.01 eV (1.2%), where the percentages are of those energies' mean size.", "method": "Plane-wave PAW DFT in our DFT code. rev-vdW-DF2 made the structures and vibrations, from starts that learned potentials proposed, and r²SCAN+rVV10, optB88-vdW and RPBE are single points on those structures. optB88-vdW is close kin to rev-vdW-DF2, so their agreement shows little, and RPBE has no dispersion, so it binds large fragments too weakly. A star marks what is adsorbed. Each fragment is alone in its cell on a clean face, where a film that grows is crowded and rough. Energies are electronic, with no zero-point energy unless they say so. The slab is Ni36Si72, with its lowest 54 atoms held, in a cell of 1.15 nm² by 30 Å, with a dipole correction. Its k-mesh is 2×2 shifted for structures and 3×3 shifted for energies, which are extrapolated from a Gaussian smearing of 0.2 eV. Each energy had a search for lower electronic states. rev-vdW-DF2's also tested for a magnet, and the other methods have spin only where it found one. Wavenumbers are with the slab held still, so by the reduced mass the stretch of a bond to one of its atoms is too low, by up to about half where that atom is much the lighter. Reactants and products are each at their lowest found, and apart, from runs that aren't among those timed here. Atoms count as bonded within 1.22 times the sum of their covalent radii plus 0.1 Å, and hollows of different stacking aren't told apart.", "search": "The learned potential PET-MAD began 18 scans and 40 guesses with the bonds half made, and refined the lowest, which it also tried at 24 other places. Another learned potential climbed from 32 copies of the lowest tops. DFT tried 3 of the lowest paths, and a lower one may exist. Moves between sites and conformers are taken to be faster than the step. One calculator jumped between all these structures, which is the likely cause of any warning on its trajectory's energy.", "known_errors": ["Against 15 barriers of small molecules on Ru, Rh, Ir and NiAl, derived from measurements (three are those of functionals that match molecular beams, one of them RPBE), the mean absolute error was 0.41 eV (46% of the mean size) in rev-vdW-DF2, 0.50 (55%) in r²SCAN+rVV10, 0.35 (39%) in optB88-vdW and 0.16 (18%) in RPBE. On average rev-vdW-DF2 put the 7 from the gas 0.56 eV (77%) too low, the 5 splittings on the surface 0.29 eV (31%) too low and the 3 recombinations 0.28 eV (22%) too high. In rev-vdW-DF2, 29 differences between them of over 0.2 eV (0.87 on average) were 58% off, and 86% had the right sign. So rev-vdW-DF2 missed our pass mark (0.2 eV and 25%, with differences under 50% off and 85% right in sign). RPBE met it. Trends between faces are barely tested. No measured case had a halogen, a precursor or a large ligand, or was on Mo or a silicide.", "A random 162 steps were searched again on PET-MAD alone, about three times as hard and from another seed. In rev-vdW-DF2 its top was over 0.1 eV lower (about 14% of a typical barrier) in 24, and that much higher in 11. Only 10 of the lower ones were converged saddles that lead to the products, and those were at most 0.5 eV lower.", "As a test of the program alone, VASP made r²SCAN+rVV10 single points on the same structures for 1099 steps of smaller fragments without spin. Its barriers differed from our DFT code's by a mean 0.004 eV (0.6% of their mean size), and by at most 0.03."], "outcome": "The top is a saddle that was converged on DFT's forces, with a negative curvature along its mode. DFT relaxations from its two sides gave the structures before and after it. Those could stop at 0.05 eV/Å, so either may be a shelf and no true minimum.", "top_above_the_reactants_eV": {"rev-vdW-DF2": 0.75, "r²SCAN+rVV10": 0.85, "optB88-vdW": 0.74, "RPBE": 1.0, "range": "0.26 eV, 31% of their mean size (0.11 eV without RPBE)"}, "reaction_energy_eV": {"rev-vdW-DF2": -0.67, "r²SCAN+rVV10": -0.79, "optB88-vdW": -0.76, "RPBE": -0.51, "range": "0.28 eV, 41% of their mean size (0.12 eV without RPBE)", "signs": "agree"}, "rates": {"about": "By transition-state theory, at kT/h over the highest in free energy of the top and the two sides, with no tunnelling, diffusion or count of equivalent paths. Where two fragments meet, a constant is per site, and is to be multiplied by both coverages. The adsorbate's atoms vibrate harmonically on a rigid slab, with imaginary modes and those under 50 cm⁻¹ raised to that, which understates the entropy of what is loosely bound.", "°C": [200, 300, 400], "forward": {"rev-vdW-DF2_zero_point_change_to_the_top_eV": -0.19, "rev-vdW-DF2_prefactor_over_the_top_at_300_°C_per_s": "9.8e+11", "log10_rate_constant_per_s": {"rev-vdW-DF2": [6.0, 7.1, 7.9], "r²SCAN+rVV10": [5.0, 6.2, 7.1], "optB88-vdW": [6.1, 7.1, 7.9], "RPBE": [3.3, 4.8, 5.9], "range": [2.8, 2.3, 2.0], "range_without_RPBE": [1.1, 0.9, 0.8]}}, "backward": {"rev-vdW-DF2_zero_point_change_to_the_top_eV": -0.08, "rev-vdW-DF2_prefactor_over_the_top_at_300_°C_per_s": "5.7e+12", "log10_rate_constant_per_s": {"rev-vdW-DF2": [-1.5, 1.0, 2.8], "r²SCAN+rVV10": [-3.8, -0.9, 1.2], "optB88-vdW": [-2.5, 0.2, 2.1], "RPBE": [-2.6, 0.1, 2.1], "range": [2.3, 1.9, 1.6], "range_without_RPBE": [2.3, 1.9, 1.6]}}}, "in_rev-vdW-DF2": {"apart": {"CH3C(CH)OH*": "C to 1 Si", "CH3C(CH)O*": "C to 1 Si; O to 1 Si", "H*": "H to 1 Si"}, "along_the_path": {"before": {"eV_against_the_top_on_the_structures_mesh": -0.73, "parting_O8–H9_Å": 0.98, "bonded": "C to 1 Si"}, "top": {"eV_against_the_top_on_the_structures_mesh": 0.0, "parting_O8–H9_Å": 1.29, "bonded": "C to 1 Si; O to 1 Si; H to 1 Si"}, "after": {"eV_against_the_top_on_the_structures_mesh": -1.39, "parting_O8–H9_Å": 3.4, "bonded": "C to 1 Si; O to 1 Si; H to 1 Si"}}, "at_the_top": {"bonds_to_the_slab_Å": {"C1–Si(s)": [1.87], "O8–Si(s)": [1.97], "H9–Si(s)": [1.79]}, "own_bonds_Å": {"C1–H2": 1.1, "C1–C3": 1.35, "C3–C4": 1.49, "C4–H5": 1.1, "C4–H6": 1.1, "C4–H7": 1.1, "C3–O8": 1.39}, "bader_charge_e": -1.11, "bader_charges_e": {"C1": -0.7, "H2": 0.04, "C3": 0.45, "C4": 0.04, "H5": 0.03, "H6": 0.02, "H7": 0.02, "O8": -1.19, "H9": 0.19}, "work_function_eV": {"clean": 4.74, "with_it": 4.24}, "largest_move_of_a_slab_atom_Å": 0.24, "wavenumbers_cm-1": "1354i 61 122 159 207 211 259 323 496 553 664 759 823 875 977 1004 1028 1076 1222 1357 1417 1420 1547 2930 2983 3038 3046", "structure_Å": "C1 0.00 0.00 1.84; H2 -0.74 0.44 2.52; C3 1.20 -0.31 2.39; C4 1.61 -0.07 3.80; H5 1.93 -1.01 4.28; H6 0.80 0.38 4.38; H7 2.48 0.62 3.82; O8 2.21 -0.92 1.64; H9 1.88 -2.11 1.26; Si(s) -0.43 -0.06 0.03; Si(s) 3.16 -0.14 0.11; Si(s) 1.44 -3.35 0.04"}}, "run_times": ["a search for a fragment's poses with the learned potential PET-MAD (117 atoms): 1,032 s on 16 vCPUs (AMD EPYC).", "a search for a step's saddles with the learned potential PET-MAD (117 atoms): 1,895 s on 16 vCPUs (AMD EPYC).", "rev-vdW-DF2 search for a saddle and its ends in our DFT code, with the learned potential PET-MAD choosing the steps (117 atoms): 1,147 s on 16 vCPUs (AMD EPYC).", "rev-vdW-DF2 relaxation of a slab in our DFT code (108 atoms): 33 s on 16 vCPUs (AMD EPYC).", "rev-vdW-DF2 single point on a slab in our DFT code, with a search for lower electronic states, 3 runs (108 to 117 atoms): 26 to 335 s each on 16 vCPUs (AMD EPYC).", "r²SCAN+rVV10 single point on a slab in our DFT code, with a search for lower electronic states, 2 runs (108 to 117 atoms): 154 to 424 s each on 16 vCPUs (AMD EPYC).", "optB88-vdW single point on a slab in our DFT code, with a search for lower electronic states, 2 runs (108 to 117 atoms): 47 to 63 s each on 16 vCPUs (AMD EPYC).", "RPBE single point on a slab in our DFT code, with a search for lower electronic states, 2 runs (108 to 117 atoms): 34 to 64 s each on 16 vCPUs (AMD EPYC).", "searches for saddles and their ends with a learned potential, and not DFT (117 atoms): 7 s on one shared H100.", "rev-vdW-DF2 force constants of an adsorbate by finite differences in our DFT code, 2 runs (117 atoms): 812 to 864 s each on 16 vCPUs (Intel Xeon)."]}